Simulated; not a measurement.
{"formula": "Ni5Cu2Ga", "space_group": "I4/mmm", "property": "relaxed structure and formation energy", "method": {"name": "r²SCAN", "program": "dft", "known_error": "On magnetic metals in our tests, it missed measured formation enthalpies by 0.08 eV per atom and volumes by 2% on average. Its competing phases and elements may have used any of our builds. Put on one zero, their energies agreed within 0.13 meV per atom in nine of ten, but about one magnetic run in fifty ended in another state."}, "notes": ["A learned potential took the relaxation's first steps, and DFT finished it. No distortion of lower symmetry was looked for, except any that an order of spins or orbitals brings, so the crystal may be unstable against one.", "The hull is built from a list of measured and predicted phases of these elements, in the same method. Most of those were relaxed by a learned potential and then loosely by DFT, which in a few left the potential's cell as it was.", "In our tests the cohesive energies of 22 transition metals missed by 0.4 eV per atom on average, and a compound carries its elements' errors in proportion.", "The states at the Fermi level are averaged over about 0.1 eV.", "A label such as Ni1 counts that element's sites, in the structure's order.", "The formation energy is relative to ferromagnetic fcc Ni, fcc Cu and α-Ga.", "Our list of phases has no other structure of this formula, so none was compared.", "r²SCAN can give a metal moments that are too large, or that the real one lacks, and can choose the wrong order."], "caution": "Some of these results are doubtful; see the notes after them.", "values": {"formation_energy_eV_per_atom": -0.11, "energy_above_hull_meV_per_atom": 29, "cohesive_energy_eV_per_atom": 4.35, "band_gap_eV": 0.0, "states_at_fermi_level_per_eV_per_atom": 0.54, "unenhanced_sommerfeld_coefficient_mJ_per_K2_per_mol_of_atoms": 1.28, "density_g_per_cm3": 9.25, "volume_Å3_per_atom": 11.0, "magnetic_order": "ferromagnetic", "kind_of_order_is_decided_in_this_method": false, "net_moment_μB_per_formula_unit": 1.73, "dimensions_of_bonding": 3, "is_polar": false, "nearest_neighbours_Å": {"Ni–Ga": 2.47, "Ni–Ni": 2.47, "Ni–Cu": 2.48}, "neighbours": {"Ni1": "8 Ni at 2.47 Å and 4 Ga at 2.53 Å [cuboctahedron]", "Ni2": "6 Ni (2 at 2.47 and 4 at 2.53 Å), 2 Ga at 2.47 Å and 4 Cu (2 at 2.48 and 2 at 2.49 Å) [cuboctahedron]", "Cu": "8 Ni (4 at 2.48 and 4 at 2.49 Å) and 4 Cu at 2.53 Å [cuboctahedron]", "Ga": "12 Ni (8 at 2.47 and 4 at 2.53 Å) [cuboctahedron]"}, "shortest_distances_of_other_pairs_Å": {"Cu–Ga": 3.44, "Ga–Ga": 3.58}, "lowest_mixture_of_other_formulas": [{"formula": "Ni3Ga", "space_group": "Pm-3m", "share_of_atoms": 0.5, "formation_energy_eV_per_atom": -0.278, "structure_is_from": "the Materials Project"}, {"formula": "Cu", "share_of_atoms": 0.25}, {"formula": "Ni", "share_of_atoms": 0.25}], "energy_above_that_mixture_meV_per_atom": 29}, "structure": {"cell": {"a": 3.582, "c": 13.718}, "sites": [["Ni", "2a", 0, 0, 0], ["Ni", "8g", 0, 0.5, 0.1241], ["Cu", "4e", 0, 0, 0.2495], ["Ga", "2b", 0, 0, 0.5]], "relaxed_in": "r²SCAN", "before_relaxation": {"source": "a calculated one from the Alexandria database", "space_group": "I4/mmm", "cell": {"a": 3.626, "c": 13.882}, "sites": [["Ni", "2a", 0, 0, 0], ["Ni", "8g", 0, 0.5, 0.1241], ["Cu", "4e", 0, 0, 0.2495], ["Ga", "2b", 0, 0, 0.5]]}}, "notes_on_the_results": {"notes": ["The relaxed crystal is itself among the listed phases, one from Alexandria.", "The magnetic order is undecided, since the lowest states are too close to rank with confidence."]}, "run_times": {"relaxation_and_ground_state": ["The learned potential PET-OMat, first guess at the structure, which DFT may not use (8 atoms): 9 s on 4 vCPUs (AMD EPYC).", "r²SCAN single point, 14 runs: from 8 s (8 atoms, 100 k-points, spin-polarised) to 55 s (16 atoms, 256 k-points, spin-polarised, light settings) on 4 vCPUs (AMD EPYC), summing to 6.1 min.", "r²SCAN single point (16 atoms, 512 k-points, spin-polarised): 15 s on 16 vCPUs (AMD EPYC).", "r²SCAN relaxation, 2 runs (512 k-points, spin-polarised, 5 steps): 12 s (8 atoms) and 26 s (16 atoms) on 16 vCPUs (AMD EPYC).", "r²SCAN single point, 5 runs (spin-polarised, light settings): from 71 s (32 atoms, 128 k-points) to 3.1 min (16 atoms, 256 k-points) on 16 vCPUs (AMD EPYC), summing to 11 min.", "r²SCAN single point with band energies (8 atoms, 1,024 k-points, bands at 223 k-points, spin-polarised): 16 s on 16 vCPUs (AMD EPYC).", "Together these used 3.6 vCPU-hours."]}}